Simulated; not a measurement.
{"formula": "CeYb3S6", "space_group": "P2_1/m", "property": "surface energy and work function", "of": {"face": "(0 0 1)", "terminations": ["S, with Yb at 0.66 Å beneath it as cut", "S, with Yb at 0.28 Å beneath it as cut"]}, "method": {"name": "r²SCAN+rVV10 on a slab", "program": "dft", "known_error": "In our r²SCAN tests on four faces of Fe and Ni, work functions were 0.25 to 1.0 eV too low, and Fe's mean surface energy matched measurement; other magnets' are untested."}, "notes": ["The slab was started in the crystal's magnetic order, and no other was tried at the face.", "Its f electrons can settle in other orbitals than the crystal's, which isn't checked directly. In our tests that moved a metal's surface energy by about 0.1 J/m², and made an oxide's far too high.", "The surface stress is rough: in our test on one face of a metal, it went from 0.8 to 1.9 N/m with the mesh and the thickness.", "The moments are sizes, for each element's outermost atoms, however deep those lie. Each is within a sphere whose radius is about 0.4 of its atom's shortest bond, so a change in that bond at the face changes the value by that alone.", "The cut breaks 9.1 Yb–S (2.64 to 2.95 Å) and 4.5 Ce–S (2.93 Å) bonds per nm², for the two new faces together.", "The slab's two sides differ, so its energy and stress are their means, and any pair of numbers is in the order of the terminations.", "The slab is bare and stoichiometric. A learned potential (PET-OMat) chose its cut and starting positions, from which r²SCAN+rVV10 relaxed it, with its middle held. A reconstruction may have been missed, and no other thickness was tried.", "The values leave out spin–orbit coupling.", "The remaining notes are on the crystal's structure and ground state.", "r²SCAN leaves the 4f electron of trivalent Ce at the Fermi level, which can make an insulator a metal. A partly filled 4f shell has several states in r²SCAN, and a calculation can end in one that is up to 0.1 eV per atom above the lowest. r²SCAN binds trivalent Yb too weakly, by about 0.6 eV for each Yb atom beyond its usual error, and divalent YbCl₂ by 0.4, in our tests against measurement. It also puts Yb's filled 4f levels too high, which narrows the gap of a compound of divalent Yb or closes it.", "r²SCAN+rVV10 can give a metal moments that are too large, or that the real one lacks, and can choose the wrong order."], "caution": "The crystal's structure or ground state is in some doubt; see the notes after the results.", "structure": {"cell": {"a": 11.171, "b": 3.939, "c": 10.859, "beta": 108.98}, "sites": [["Ce", "2e", 0.1972, 0.25, 0.051], ["Yb", "2e", 0, 0.25, 0.6773], ["Yb", "2e", 0.3355, 0.25, 0.443], ["Yb", "2e", 0.5866, 0.25, 0.1622], ["S", "2e", 0.1134, 0.25, 0.4795], ["S", "2e", 0.2495, 0.25, 0.8107], ["S", "2e", 0.5571, 0.25, 0.3932], ["S", "2e", 0.5975, 0.25, 0.9185], ["S", "2e", 0.7756, 0.25, 0.7416], ["S", "2e", 0.9605, 0.25, 0.111]], "relaxed_in": "r²SCAN+rVV10", "starting_structure": "a calculated one from the Materials Project", "slab": {"atoms": 20, "thickness_A": 10.3, "surface_cell": {"a": 3.94, "b": 11.17, "gamma": 90.0}}}, "values": {"mean_surface_energy_J_per_m2": 0.94, "work_function_eV": [5.65, 4.85], "mean_tensile_surface_stress_averaged_over_directions_N_per_m": 0.1, "outer_atoms_move_out_from_slab_middle_A": [{"S": -0.12}, {"S": 0.1}], "moment_within_spheres_of_topmost_atoms_μB": [{"Yb": 0.61, "Ce": 0.13}, {"Yb": 0.59, "Ce": 0.68}], "their_moment_within_spheres_in_the_crystal_μB": [{"Yb": 0.69, "Ce": 0.4}, {"Yb": 0.66, "Ce": 0.4}]}, "ground_state": {"method": "r²SCAN+rVV10", "program": "dft", "energy_above_hull_meV_per_atom": 24, "magnetic_order": "ferrimagnetic", "kind_of_order_is_decided_in_this_method": false}, "notes_on_the_results": {"notes": ["Another cut of this face gives 0.83 J/m², as the mean of its two sides.", "The remaining notes are on the crystal's structure and ground state.", "The crystal's relaxation moved far from the starting structure.", "The magnetic order is undecided, since the runs disagree on how the lowest states rank.", "With an open 4f shell on Yb, the crystal may really have a gap: in our tests r²SCAN left none in NaYbS₂, to which HSE06 gave 2.2 eV."]}, "run_times": {"this_property": ["The learned potential PET-OMat, first guess at the structure, which DFT may not use (20 atoms): 8 s on 4 vCPUs (Intel Xeon).", "The learned potential PET-OMat, screening and relaxations of candidate slabs, 4 runs: from 63 s (at most 96 atoms, 1 face) to 5.3 min (at most 96 atoms, 13 faces) on 16 vCPUs (AMD EPYC), summing to 10 min.", "r²SCAN+rVV10 relaxation in a fixed cell, 4 runs (spin-polarised, cell with vacuum): from 72 s (20 atoms, 40 k-points, 5 steps) to 14 min (60 atoms, 20 k-points, 11 steps) on 16 vCPUs (Intel Xeon), summing to 24 min.", "r²SCAN+rVV10 single point, 7 runs (spin-polarised): from 64 s (20 atoms, 70 k-points, cell with vacuum) to 12 min (60 atoms, 28 k-points, cell with vacuum) on 16 vCPUs (Intel Xeon), summing to 27 min.", "Together these used 16 vCPU-hours.", "These runs were for 4 cuts of its faces together."]}}